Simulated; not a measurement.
{"series": "Rh adatoms on Rh(111), with a solute in a quarter of its top layer", "what_changes": "the solute", "about": "These values are gathered from the members' own records, and the series may have further members that aren't given here. A pair of members is compared in the methods that have both. The methods disagree on it if two put it in opposite orders, each by more than any stated margin, and it's otherwise too close to tell if one is within that margin. Signs are counted likewise. A percentage is null where the mean size is within the margin. Agreement between methods doesn't show that they're right.", "quantities": [{"quantity": "barrier for hopping, in the easiest direction, in eV", "methods_and_checks": [{"for": ["none"], "about": "Plane-wave PAW in the DFT code. Sites and paths were searched on a learned potential that was corrected to each member's first method, and were converged in every semilocal one, while any hybrid's values are single points. A barrier for hopping is the highest saddle on the lowest route that was found from the adatom's lowest site to a copy of it, less that site's energy. On flat faces, mostly of metals, r²SCAN+rVV10's barriers have a median error of 26% against 87 measurements, which misses our mark of 20%."}, {"for": ["Mg", "Al", "Si", "Ti", "Cr", "Mn", "Co", "Ni", "Cu", "Zn", "Ge", "Zr", "Mo", "Ru", "Pd", "Ag", "In", "Sn", "Sb", "Ta", "W", "Ir", "Pt", "Au", "Pb", "Bi"], "about": "Plane-wave PAW in the DFT code. Sites and paths were searched on a learned potential that was corrected to each member's first method, and were converged in every semilocal one, while any hybrid's values are single points. A barrier for hopping is the highest saddle on the lowest route that was found from the adatom's lowest site to a copy of it, less that site's energy. On flat faces, mostly of metals, r²SCAN+rVV10's barriers have a median error of 26% against 87 measurements, which misses our mark of 20%. No strained, capped, alloyed or partly covered metal was among them."}], "members": [{"member": "none", "note": "Its own record lists a doubt.", "PBEsol": 0.144, "r²SCAN+rVV10": 0.134, "RPBE": 0.126}, {"member": "Mg", "note": "Its own record lists a doubt.", "PBEsol": 0.923, "r²SCAN+rVV10": 0.844, "RPBE": 0.77}, {"member": "Al", "note": "Its own record lists a doubt.", "PBEsol": 0.329, "r²SCAN+rVV10": 0.317, "RPBE": 0.373}, {"member": "Si", "note": "Its own record lists a doubt.", "PBEsol": 1.141, "r²SCAN+rVV10": 1.067, "RPBE": 1.025}, {"member": "Ti", "note": "Its own record lists a doubt.", "PBEsol": 0.487, "r²SCAN+rVV10": 0.495, "RPBE": 0.49}, {"member": "Cr", "note": "Its own record lists a doubt.", "PBEsol": 0.81, "r²SCAN+rVV10": 0.209, "RPBE": 0.467}, {"member": "Mn", "note": "Its own record lists a doubt.", "PBEsol": 0.236, "r²SCAN+rVV10": 0.413, "RPBE": 0.167}, {"member": "Co", "note": "Its own record lists a doubt.", "PBEsol": 0.46, "r²SCAN+rVV10": 0.473, "RPBE": 0.397}, {"member": "Ni", "note": "Its own record lists a doubt.", "PBEsol": 0.261, "r²SCAN+rVV10": 0.267, "RPBE": 0.182}, {"member": "Cu", "note": "Its own record lists a doubt.", "PBEsol": 0.35, "r²SCAN+rVV10": 0.179, "RPBE": 0.365}, {"member": "Zn", "note": "Its own record lists a doubt.", "PBEsol": 0.395, "r²SCAN+rVV10": 0.338, "RPBE": 0.381}, {"member": "Ge", "note": "Its own record lists a doubt.", "PBEsol": 0.637, "r²SCAN+rVV10": 0.616, "RPBE": 0.581}, {"member": "Zr", "note": "Its own record lists a doubt.", "PBEsol": 0.419, "r²SCAN+rVV10": 0.401, "RPBE": 0.279}, {"member": "Mo", "note": "Its own record lists a doubt.", "PBEsol": 0.844, "r²SCAN+rVV10": 0.838, "RPBE": 0.854}, {"member": "Ru", "note": "Its own record lists a doubt.", "PBEsol": 0.48, "r²SCAN+rVV10": 0.463, "RPBE": 0.447}, {"member": "Pd", "note": "Its own record lists a doubt.", "PBEsol": 0.527, "r²SCAN+rVV10": 0.51, "RPBE": 0.492}, {"member": "Ag", "note": "Its own record lists a doubt.", "PBEsol": 0.975, "r²SCAN+rVV10": 0.847, "RPBE": 0.905}, {"member": "In", "note": "Its own record lists a doubt.", "PBEsol": 0.681, "r²SCAN+rVV10": 0.643, "RPBE": 0.574}, {"member": "Sn", "note": "Its own record lists a doubt.", "PBEsol": 0.321, "r²SCAN+rVV10": 0.289, "RPBE": 0.265}, {"member": "Sb", "note": "Its own record lists a doubt.", "PBEsol": 0.167, "r²SCAN+rVV10": 0.149, "RPBE": 0.158}, {"member": "Ta", "note": "Its own record lists a doubt.", "PBEsol": 0.573, "r²SCAN+rVV10": 0.594, "RPBE": 0.618}, {"member": "W", "note": "Its own record lists a doubt.", "PBEsol": 0.998, "r²SCAN+rVV10": 1.013, "RPBE": 1.019}, {"member": "Ir", "note": "Its own record lists a doubt.", "PBEsol": 0.431, "RPBE": 0.419}, {"member": "Pt", "note": "Its own record lists a doubt.", "PBEsol": 0.222, "r²SCAN+rVV10": 0.227, "RPBE": 0.182}, {"member": "Au", "note": "Its own record lists a doubt.", "PBEsol": 0.728, "RPBE": 0.663}, {"member": "Pb", "note": "Its own record lists a doubt.", "PBEsol": 0.605, "r²SCAN+rVV10": 0.578, "RPBE": 0.551}, {"member": "Bi", "note": "Its own record lists a doubt.", "PBEsol": 0.596, "r²SCAN+rVV10": 0.562, "RPBE": 0.529}]}, {"quantity": "adsorption energy, in eV", "methods_and_checks": ["Plane-wave PAW in the DFT code. Sites and paths were searched on a learned potential that was corrected to each member's first method, and were converged in every semilocal one, while any hybrid's values are single points. An adsorption energy is from the clean slab and the free atom, and is negative where the atom binds. Against 26 measured adsorption energies of metal atoms, nearly all on metals, r²SCAN+rVV10's median error is 26% (0.53 eV; always guessing the measured median gives 15%), and it binds too strongly in 21. That misses our mark of 10%."], "members": [{"member": "none", "note": "Its own record lists a doubt.", "PBEsol": -4.954, "r²SCAN+rVV10": -4.167, "RPBE": -3.642}, {"member": "Mg", "note": "Its own record lists a doubt.", "PBEsol": -5.383, "r²SCAN+rVV10": -4.611, "RPBE": -4.071}, {"member": "Al", "note": "Its own record lists a doubt.", "PBEsol": -5.185, "r²SCAN+rVV10": -4.426, "RPBE": -3.958}, {"member": "Si", "note": "Its own record lists a doubt.", "PBEsol": -5.735, "r²SCAN+rVV10": -4.913, "RPBE": -4.386}, {"member": "Ti", "note": "Its own record lists a doubt.", "PBEsol": -5.609, "r²SCAN+rVV10": -4.845, "RPBE": -4.312}, {"member": "Cr", "note": "Its own record lists a doubt.", "PBEsol": -5.725, "r²SCAN+rVV10": -4.319, "RPBE": -4.11}, {"member": "Mn", "note": "Its own record lists a doubt.", "PBEsol": -5.179, "r²SCAN+rVV10": -4.484, "RPBE": -3.845}, {"member": "Co", "note": "Its own record lists a doubt.", "PBEsol": -5.283, "r²SCAN+rVV10": -4.603, "RPBE": -3.96}, {"member": "Ni", "note": "Its own record lists a doubt.", "PBEsol": -5.087, "r²SCAN+rVV10": -4.293, "RPBE": -3.709}, {"member": "Cu", "note": "Its own record lists a doubt.", "PBEsol": -5.068, "r²SCAN+rVV10": -4.158, "RPBE": -3.76}, {"member": "Zn", "note": "Its own record lists a doubt.", "PBEsol": -5.104, "r²SCAN+rVV10": -4.334, "RPBE": -3.804}, {"member": "Ge", "note": "Its own record lists a doubt.", "PBEsol": -5.149, "r²SCAN+rVV10": -4.373, "RPBE": -3.856}, {"member": "Zr", "note": "Its own record lists a doubt.", "PBEsol": -5.451, "r²SCAN+rVV10": -4.673, "RPBE": -4.126}, {"member": "Mo", "note": "Its own record lists a doubt.", "PBEsol": -5.806, "r²SCAN+rVV10": -5.043, "RPBE": -4.524}, {"member": "Ru", "note": "Its own record lists a doubt.", "PBEsol": -5.271, "r²SCAN+rVV10": -4.484, "RPBE": -3.957}, {"member": "Pd", "note": "Its own record lists a doubt.", "PBEsol": -5.018, "r²SCAN+rVV10": -4.238, "RPBE": -3.698}, {"member": "Ag", "note": "Its own record lists a doubt.", "PBEsol": -5.152, "r²SCAN+rVV10": -4.339, "RPBE": -3.858}, {"member": "In", "note": "Its own record lists a doubt.", "PBEsol": -5.004, "r²SCAN+rVV10": -4.227, "RPBE": -3.701}, {"member": "Sn", "note": "Its own record lists a doubt.", "PBEsol": -4.727, "r²SCAN+rVV10": -3.942, "RPBE": -3.477}, {"member": "Sb", "note": "Its own record lists a doubt.", "PBEsol": -4.582, "r²SCAN+rVV10": -3.8, "RPBE": -3.352}, {"member": "Ta", "note": "Its own record lists a doubt.", "PBEsol": -5.684, "r²SCAN+rVV10": -4.943, "RPBE": -4.421}, {"member": "W", "note": "Its own record lists a doubt.", "PBEsol": -5.931, "r²SCAN+rVV10": -5.189, "RPBE": -4.666}, {"member": "Ir", "note": "Its own record lists a doubt.", "PBEsol": -5.17, "r²SCAN+rVV10": -4.373, "RPBE": -3.872}, {"member": "Pt", "note": "Its own record lists a doubt.", "PBEsol": -4.88, "r²SCAN+rVV10": -4.095, "RPBE": -3.562}, {"member": "Au", "note": "Its own record lists a doubt.", "PBEsol": -4.949, "r²SCAN+rVV10": -4.132, "RPBE": -3.652}, {"member": "Pb", "note": "Its own record lists a doubt.", "PBEsol": -4.804, "r²SCAN+rVV10": -4.007, "RPBE": -3.547}, {"member": "Bi", "note": "Its own record lists a doubt.", "PBEsol": -4.738, "r²SCAN+rVV10": -3.943, "RPBE": -3.456}], "agreement": {"margin": 0.02, "all methods": {"on_each_member's_sign": {"agree": 27, "disagree": 0}, "on_each_pair's_order": {"agree": 312, "disagree": 16, "too_close_to_tell": 23}}, "r²SCAN+rVV10 against PBEsol": {"on_each_member's_sign": {"agree": 27, "disagree": 0}, "on_each_pair's_order": {"agree": 319, "disagree": 13, "too_close_to_tell": 19}, "mean_difference": 0.803, "mean_absolute_difference_as_percent_of_the_mean_size": 15.4, "mean_absolute_difference_in_changes_between_members_as_percent_of_their_mean_size": 21.0}, "RPBE against PBEsol": {"on_each_member's_sign": {"agree": 27, "disagree": 0}, "on_each_pair's_order": {"agree": 327, "disagree": 3, "too_close_to_tell": 21}, "mean_difference": 1.31, "mean_absolute_difference_as_percent_of_the_mean_size": 25.1, "mean_absolute_difference_in_changes_between_members_as_percent_of_their_mean_size": 14.6}}}, {"quantity": "barrier for exchange with a surface atom, in eV", "methods_and_checks": ["Plane-wave PAW in the DFT code. Sites and paths were searched on a learned potential that was corrected to each member's first method, and were converged in every semilocal one, while any hybrid's values are single points. In an exchange the adatom takes a surface atom's place, and that atom becomes the adatom. On flat faces, mostly of metals, r²SCAN+rVV10's barriers have a median error of 26% against 87 measurements, which misses our mark of 20%. No strained, capped, alloyed or partly covered metal was among them."], "members": [{"member": "Si", "note": "Its own record lists a doubt.", "PBEsol": 1.129, "r²SCAN+rVV10": 0.9, "RPBE": 0.741}, {"member": "Ge", "note": "Its own record lists a doubt.", "PBEsol": 1.121, "r²SCAN+rVV10": 1.039, "RPBE": 0.982}, {"member": "Ag", "note": "Its own record lists a doubt.", "PBEsol": 1.516, "r²SCAN+rVV10": 1.337, "RPBE": 1.212}, {"member": "Pb", "note": "Its own record lists a doubt.", "PBEsol": 1.118, "r²SCAN+rVV10": 1.006, "RPBE": 0.936}, {"member": "Bi", "note": "Its own record lists a doubt.", "PBEsol": 0.737, "r²SCAN+rVV10": 0.604, "RPBE": 0.575}], "agreement": {"margin": 0.02, "all methods": {"on_each_member's_sign": {"agree": 5, "disagree": 0}, "on_each_pair's_order": {"agree": 7, "disagree": 0, "too_close_to_tell": 3}}, "r²SCAN+rVV10 against PBEsol": {"on_each_member's_sign": {"agree": 5, "disagree": 0}, "on_each_pair's_order": {"agree": 7, "disagree": 0, "too_close_to_tell": 3}, "mean_difference": -0.147, "mean_absolute_difference_as_percent_of_the_mean_size": 13.1, "mean_absolute_difference_in_changes_between_members_as_percent_of_their_mean_size": 23.0}, "RPBE against PBEsol": {"on_each_member's_sign": {"agree": 5, "disagree": 0}, "on_each_pair's_order": {"agree": 7, "disagree": 0, "too_close_to_tell": 3}, "mean_difference": -0.235, "mean_absolute_difference_as_percent_of_the_mean_size": 20.9, "mean_absolute_difference_in_changes_between_members_as_percent_of_their_mean_size": 40.8}}}]}